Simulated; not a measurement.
{"formula": "Na3Ti2VSe6", "space_group": "C2/m", "property": "magnetic ground state among collinear orders", "method": {"name": "r²SCAN", "program": "dft", "known_error": "On insulators without a U in our tests, it told rightly whether a magnet has a net moment or is an antiferromagnet in 124 of 135, missed measured ordered moments by 0.4 μB on average, and gave an order to 9 of 22 that really have none. Its competing phases and elements may have used any of our builds. Put on one zero, their energies agreed within 0.13 meV per atom in nine of ten, but about one magnetic run in fifty ended in another state."}, "notes": ["The moments are spins alone, and a site's is that within a sphere whose radius is about 0.4 of its atom's shortest bond.", "A label such as Se1 counts that element's sites, in the structure's order."], "caution": "Some of these results are doubtful; see the notes after them.", "structure": {"cell": {"a": 6.467, "b": 11.383, "c": 7.232, "beta": 107.41}, "sites": [["Na", "2a", 0, 0, 0], ["Na", "4g", 0, 0.3277, 0], ["Ti", "4h", 0, 0.1518, 0.5], ["V", "2d", 0, 0.5, 0.5], ["Se", "4i", 0.2437, 0, 0.7238], ["Se", "8j", 0.2366, 0.3308, 0.7062]], "relaxed_in": "r²SCAN", "starting_structure": "a calculated one from the Alexandria database"}, "values": {"magnetic_order": "ferromagnetic", "kind_of_order_is_decided_in_this_method": false, "net_moment_μB_per_formula_unit": 4.0, "magnetisation_T": 0.18, "site_moments_μB": {"Ti": 0.6, "V": 2.3, "Se1": -0.04, "Se2": -0.03}, "list_of_orders": [{"order": "spins opposed in none of the Ti–Ti pairs at 3.46 Å, none of the Ti–V pairs at 3.67 Å, none of the Ti–Ti pairs at 3.93 Å and half of the Ti–V pairs at 7.19 Å", "energy_meV_per_magnetic_atom": 0.0}, {"order": "parallel spins", "energy_meV_per_magnetic_atom": 0}, {"order": "spins opposed in none of the Ti–Ti pairs at 3.46 Å, none of the Ti–V pairs at 3.67 Å, none of the Ti–Ti pairs at 3.93 Å and all of the Ti–V pairs at 7.19 Å", "energy_meV_per_magnetic_atom": 0.0}, {"order": "Ti opposed to V (spins opposed in none of the Ti–Ti pairs at 3.46 Å, all of the Ti–V pairs at 3.67 Å, none of the Ti–Ti pairs at 3.93 Å and all of the Ti–V pairs at 7.19 Å) (0.3 μB on Ti)", "energy_meV_per_magnetic_atom": 21}, {"order": "spins opposed in all of the Ti–Ti pairs at 3.46 Å, half of the Ti–V pairs at 3.67 Å, half of the Ti–Ti pairs at 3.93 Å and half of the Ti–V pairs at 7.19 Å (0.3 μB on Ti)", "energy_meV_per_magnetic_atom": 81}]}, "ground_state": {"method": "r²SCAN", "program": "dft", "energy_above_hull_meV_per_atom": 0}, "notes_on_the_results": {"notes": ["By their coarse meshes of k-points, the list's energies can be several meV off.", "The magnetic order is undecided, since the lowest states are too close to rank with confidence. One of them has opposed spins and no net moment, and the values are for another.", "This is the lowest state found from 15 collinear starts. The list's distances and energies, per Ti or V atom, are from rougher runs with fewer k-points, on the structure relaxed from parallel spins. With the full k-points, and relaxed only where that promised a gain, the best other state (spins opposed in none of the Ti–Ti pairs at 3.46 Å, none of Ti–V at 3.67 Å, none of Ti–Ti at 3.93 Å and all of Ti–V at 7.19 Å) lies within 0.1 meV per Ti or V atom of it. The gap depends on the order: in r²SCAN and on the same k-points, another state, with opposed spins and no net moment, has a gap that is 0.11 eV wider. The list leaves out further states, from +4.6 up.", "Calculated moments can open a gap as narrow as this crystal's in one that is really a metal, as r²SCAN's do in TaSe₂, though a real gap may also be wider."]}}